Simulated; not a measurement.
{"formula": "SmOF", "space_group": "R-3m", "property": "point defect", "of": {"defect": "interstitial Sm"}, "method": {"name": "HSE06 supercell at one k-point, with the atoms held where r²SCAN left them after a search in PBEsol, and corrected for its size, with the 4f electrons of Sm held in the core, as many as Sm³⁺ has", "program": "VASP 6.6.1, with our DFT code for the band gap and the permittivities, and pydefect 0.10.1 for the correction", "known_error": "This sort of defect wasn't checked systematically, but donors' levels deeper than 0.1 eV were 0.3 eV from measured ones on average, and anion vacancies' 0.5 eV; any level at which the 4f shell of Sm gains or loses an electron is missing, and so is any charge that needs one."}, "notes": ["Charges from +3 to −1 were calculated, in a supercell of 66 atoms whose images lie 10.3 Å apart. There, at one mean-value k-point, away from Γ, VASP relaxed 13 defect structures with PBEsol, and then, with r²SCAN, the best at each charge that the defect held. A relaxation stops, often at its first step in the second functional, once it is predicted to gain under 4 meV more in the first or 8 meV in the second, and that gain is counted. One that runs out of steps may have up to 50 meV left. The size correction (after Kumagai and Oba) uses a static permittivity of 11.7 to 12.7 by axis.", "Each charge's spin was chosen at a k-point that splits degenerate levels, and in PBEsol unless another came close there, so a higher one may be the true one. Only its likeliest places were calculated, so a lower one may have been missed. Only the nearest neighbours are listed, so longer bonds may be left out.", "The remaining notes are on the crystal's structure and ground state.", "Sm is calculated as trivalent, with its 4f electrons held in the core, so their moment and levels are left out. Its PAW file is pslibrary's, regenerated with an added f projector that was set by agreement with VASP.", "Sm's empty 4f level may really lie below the conduction band, and narrow the gap.", "The gap in r²SCAN is usually too narrow, unless a real 4f level lies inside it."], "caution": "Some of these results are doubtful; see the notes after them.", "structure": {"cell": {"a": 3.898, "c": 19.401}, "sites": [["Sm", "6c", 0, 0, 0.2419], ["O", "6c", 0, 0, 0.1215], ["F", "6c", 0, 0, 0.3697]], "relaxed_in": "r²SCAN", "starting_structure": "a calculated one from the Materials Project"}, "values": {"host_band_gap_eV": 6.24, "stable_charges": [3, 2, 1, 0, -1], "transition_levels": [{"charges": "+3/+2", "above_valence_band_eV": 3.79, "below_conduction_band_eV": 2.45}, {"charges": "+2/+1", "above_valence_band_eV": 4.15, "below_conduction_band_eV": 2.09}, {"charges": "+1/0", "above_valence_band_eV": 5.14, "below_conduction_band_eV": 1.1}, {"charges": "0/-1", "above_valence_band_eV": 5.48, "below_conduction_band_eV": 0.76}]}, "ground_state": {"method": "r²SCAN", "program": "our DFT code", "energy_above_hull_meV_per_atom": 0, "magnetic_order_without_4f_moments": "none"}, "notes_on_the_results": {"notes": ["VASP then ran HSE06 on five of the defect's structures and on the perfect cell, with the atoms held. Those are the states that were stable in r²SCAN or might become so, and the hybrid hasn't tested any other charge. The valence-band top is the perfect cell's highest level, moved by r²SCAN's step from its k-point to the true top, and the gap of 6.2 eV is HSE06's by our DFT code. The 4f electrons of Sm are held in the core, so any band edge, level or trapping that they would bring is left out.", "As the Fermi level rises through the gap, the defect's charge goes from +3 to +2, then +1, then 0, then −1. (+3/+2) lies 3.79 eV above the valence-band top and 2.45 eV below the conduction-band bottom. (+2/+1) lies 4.15 eV above the valence-band top and 2.09 eV below the conduction-band bottom. (+1/0) lies 5.14 eV above the valence-band top and 1.10 eV below the conduction-band bottom. (0/−1) lies 5.48 eV above the valence-band top and 0.76 eV below the conduction-band bottom.", "Counting from the valence-band top, the study from r²SCAN's energies, in the same gap, has (+3/+2) at 3.73 eV; (+2/+1) at 4.04 eV; (+1/0) at 5.03 eV; (0/−1) at 5.35 eV.", "At a charge of +3, it has 2 O at 2.28 Å and 6 F at 2.30 Å. At a charge of +2, with one unpaired electron and 56% of the atoms' spin on one Sm, it has 2 O at 2.34 Å and 6 F at 2.34 Å. At a charge of +1, with two unpaired electrons and 53% of the atoms' spin on one Sm, it has 6 F at 2.38 Å and 2 O at 2.39 Å. At a charge of 0, with one unpaired electron and 48% of the atoms' spin on one Sm, it has 6 F at 2.39 Å and 2 O at 2.39 Å. At a charge of −1, it has 6 F at 2.40 Å and 2 O at 2.40 Å.", "HSE06 often makes so wide a gap too narrow, by a few tenths of an eV or, in the widest, by over 2 eV, so levels may lie further from one edge or both than is given, and one just inside the true gap may be missed."]}, "run_times": {"this_property": ["Our DFT code, r²SCAN single point (6 atoms, 108 k-points): 3 s on 4 vCPUs (Intel Xeon 6975P-C).", "Our DFT code, HSE06 single point with band energies (6 atoms, 64 k-points, bands at 2 k-points): 18 s on 16 vCPUs (Intel Xeon).", "Our DFT code, r²SCAN single point with band energies (6 atoms, 256 k-points, bands at 4 k-points): 9 s on 4 vCPUs (Intel Xeon Platinum 8259CL).", "Our DFT code, r²SCAN DFPT Γ-point phonons, permittivity and Born charges with their ground state (6 atoms, 108 k-points): 70 s on 4 vCPUs (AMD EPYC).", "pydefect, finite-size charge corrections, 20 runs: 2 to 3 s each on 4 vCPUs (AMD EPYC), summing to 42 s.", "Its runs, timed or not, include those on the perfect crystal, and the semilocal search for the defect's structures."]}}